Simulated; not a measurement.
{"formula": "Zr3MoRh2", "space_group": "P-3m1", "property": "optical response and colour of a metal", "method": {"name": "r²SCAN", "program": "dft", "known_error": "In our tests on 21 metals, its reflectance near 633 nm missed the measured one by 4 percentage points in the median, but by 19 to 28 in copper, TiN and AuAl₂, and in an earlier test by 38 in VN."}, "notes": ["The spectrum is that of independent particles, without local fields or spin–orbit coupling. The free electrons' damping isn't calculated, but taken as 0.1 eV. The transitions between bands are smeared by 0.1 eV, and their lifetimes, which would smooth peaks and dips, are left out.", "A reflectance is a flat surface's at normal incidence, and the colour is that of its mirror reflection in daylight. They and ε are means over polarisations. The film is free-standing and has that mean ε, and the sunlight is AM1.5G. The sphere is far smaller than the wavelength, and a value for a range is a mean over photon energy.", "The lowest plasmon is taken as the first energy at which ε₁ rises through zero with an ε₂ under 2, or under 5 if that zero is sharp. The strongest peak of energy loss can lie far higher. Over 8 eV ε₁ often grazes zero, so the plasmon can be many eV wide, and another zero could have counted. Its energy hasn't been tested against measurement."], "structure": {"cell": {"a": 4.66, "c": 11.36}, "sites": [["Zr", "2c", 0, 0, 0.248], ["Zr", "2d", "1/3", "2/3", 0.0831], ["Zr", "2d", "1/3", "2/3", 0.5852], ["Mo", "2d", "1/3", "2/3", 0.8294], ["Rh", "1a", 0, 0, 0], ["Rh", "1b", 0, 0, 0.5], ["Rh", "2d", "1/3", "2/3", 0.3373]], "relaxed_in": "r²SCAN", "starting_structure": "a guess, made by putting other elements into another crystal's structure, and relaxing or resizing it with learned potentials"}, "values": {"unscreened_plasma_energy_of_free_electrons_eV": 3.59, "least_unscreened_plasma_energy_over_polarisations_eV": 3.27, "polarisation_of_plasmon_and_onset": "across c", "lowest_plasmon_eV": 12.05, "interband_onset_eV": null, "reflectance_percent": {"450 nm": 54, "550 nm": 53, "633 nm": 58, "650 nm": 59}, "permittivity_at_633_nm": {"ε1": -2.1, "ε2": 24}, "interband_ε2": {"0.5 eV": 84, "0.75 eV": 54, "1 eV": 43, "1.25 eV": 39, "1.5 eV": 38, "2 eV": 23, "3 eV": 21, "5 eV": 14}, "plasmonic_quality_−ε1/ε2_at_633_nm": 0.09, "colour_CIELAB": {"L*": 78, "a*": 4, "b*": 0, "C*": 4}, "sunlight_absorbed_by_an_opaque_piece_percent": 39, "daylight_through_a_10_nm_film_percent": 20, "width_of_hyperbolic_range_eV": 0.0, "absorption_of_a_small_sphere_in_water_um2_per_um3": {"400 to 700 nm": 11, "700 to 1350 nm": 3.8}, "mean_interband_ε2_from_800_to_2500_nm": 49}, "ground_state": {"method": "r²SCAN", "program": "dft", "energy_above_hull_meV_per_atom": 13, "magnetic_order": "none"}, "notes_on_the_results": {"notes": ["The free electrons' plasma energy is 3.59 eV (3.7 across c and 3.3 along c). The plasmon is given for light polarised across c, where the crystal conducts best. That polarisation's ε₁ first rises through zero at 1.12 eV, but with an ε₂ of 41 that is too damped to count as a plasmon. The lowest zero that is sharp, or has little loss, is the plasmon at 12.05 eV.", "For light polarised across c, the ε₂ of the transitions between bands is already over 1 at 0.3 eV, the lowest energy that is looked at, so no onset is given. A clear window, in which it stays under 1 just above the plasmon, is looked for only where the plasmon lies under 5 eV.", "At 633 nm, depending on the polarisation, it reflects 57% across c and 60% along c, a contrast of 3 points.", "The absorption of a small sphere of it in water has no strong, clear peak between 0.5 and 5 eV, but rises to 38 μm² per μm³ by 5 eV. The sphere's plasmon needs ε₁ near −3.5 and a small ε₂.", "From 2.07 eV to 2.27 eV, ε₁ is negative for one polarisation and positive for another, and that is the widest of several such stretches. But to count as hyperbolic it has to be larger in size than ε₂ in both, and no such range is 0.05 eV wide. Within that stretch it comes nearest at 2.19 eV, where ε is 1.2 + 21i across c and −1.2 + 22i along c."]}, "run_times": {"this_property": ["r²SCAN single point with independent-particle optics (12 atoms, 400 k-points, 209 bands, k·p interpolation between the k-points): 4.2 min on 4 vCPUs (Intel Xeon)."]}}